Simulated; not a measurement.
{"step": "Ir(Cp)* + O* → Ir* + cyclo[CH(O)CHCHCHCH]*", "abbreviations": {"Cp": "cyclopentadienyl, C5H5"}, "face": "Ir(211)", "about": "Part of a network of reactions for the thermal atomic layer deposition of Ir on itself. The slab was cut from the crystal at rev-vdW-DF2's lattice (a = 3.859 Å), and is 8.5 Å thick, with its lowest 50% of atoms held. It has (111) terraces three atoms wide, between (100) steps. In rev-vdW-DF2's tests of this slab with Cl, CO and an adatom, a finer k-mesh than the energies' moved an energy of adsorption by up to 0.008 eV (0.4%), a wider cell (where the site was the same) by 0.009 eV (0.5%), and more held layers by 0.02 eV (1.2%), where the percentages are of those energies' mean size.", "method": "Plane-wave PAW DFT in our DFT code. rev-vdW-DF2 made the structures and vibrations, from starts that learned potentials proposed, and r²SCAN+rVV10, optB88-vdW and RPBE are single points on those structures. optB88-vdW is close kin to rev-vdW-DF2, so their agreement shows little, and RPBE has no dispersion, so it binds large fragments too weakly. A star marks what is adsorbed. Each fragment is alone in its cell on a clean face, where a film that grows is crowded and rough. Energies are electronic, with no zero-point energy unless they say so. The slab is Ir72, with its lowest 36 atoms held, in a cell of 1.09 nm² by 25 Å, with a dipole correction. Its k-mesh is 2×2 shifted for structures and 3×3 shifted for energies, which are extrapolated from a Gaussian smearing of 0.2 eV. Each energy had a search for lower electronic states. rev-vdW-DF2's also tested for a magnet, and the other methods have spin only where it found one. Wavenumbers are with the slab held still, so by the reduced mass the stretch of a bond to one of its atoms is too low, by up to about half where that atom is much the lighter. Reactants and products are each at their lowest found, and apart, from runs that aren't among those timed here. Atoms count as bonded within 1.22 times the sum of their covalent radii plus 0.1 Å, and hollows of different stacking aren't told apart.", "search": "The learned potential PET-MAD began 32 scans, and refined the lowest, which it also tried at 24 other places. Another learned potential climbed from 32 copies of the lowest tops. DFT tried 1 of the lowest paths, and a lower one may exist. Moves between sites and conformers are taken to be faster than the step. One calculator jumped between all these structures, which is the likely cause of any warning on its trajectory's energy.", "known_errors": ["Against 15 barriers of small molecules on Ru, Rh, Ir and NiAl, derived from measurements (three are those of functionals that match molecular beams, one of them RPBE), the mean absolute error was 0.41 eV (46% of the mean size) in rev-vdW-DF2, 0.50 (55%) in r²SCAN+rVV10, 0.35 (39%) in optB88-vdW and 0.16 (18%) in RPBE. On average rev-vdW-DF2 put the 7 from the gas 0.56 eV (77%) too low, the 5 splittings on the surface 0.29 eV (31%) too low and the 3 recombinations 0.28 eV (22%) too high. In rev-vdW-DF2, 29 differences between them of over 0.2 eV (0.87 on average) were 58% off, and 86% had the right sign. So rev-vdW-DF2 missed our pass mark (0.2 eV and 25%, with differences under 50% off and 85% right in sign). RPBE met it. Trends between faces are barely tested. No measured case had a halogen, a precursor or a large ligand, or was on Mo or a silicide.", "In all 26 whole reactions that were checked against tabulated enthalpies (of metal halides, carbonyls and RuO₄), all four methods put the way from the gaseous precursor to the film too far uphill, by a mean 1.6 to 1.9 eV a molecule (47% to 57% of the mean size). Their spread doesn't show this error, and how it's shared among the steps is unknown.", "A random 162 steps were searched again on PET-MAD alone, about three times as hard and from another seed. In rev-vdW-DF2 its top was over 0.1 eV lower (about 14% of a typical barrier) in 24, and that much higher in 11. Only 10 of the lower ones were converged saddles that lead to the products, and those were at most 0.5 eV lower.", "As a test of the program alone, VASP made r²SCAN+rVV10 single points on the same structures for 1099 steps of smaller fragments without spin. Its barriers differed from our DFT code's by a mean 0.004 eV (0.6% of their mean size), and by at most 0.03."], "outcome": "The top is a saddle that was converged on DFT's forces, with a negative curvature along its mode. DFT relaxations from its two sides gave the structures before and after it. Those could stop at 0.05 eV/Å, so either may be a shelf and no true minimum. It's the highest point of a path of several stages, not all of which DFT followed.", "top_above_the_reactants_eV": {"rev-vdW-DF2": 2.26, "r²SCAN+rVV10": 2.45, "optB88-vdW": 2.18, "RPBE": 2.47, "range": "0.29 eV, 12% of their mean size (0.27 eV without RPBE)"}, "reaction_energy_eV": {"rev-vdW-DF2": 0.86, "r²SCAN+rVV10": 0.87, "optB88-vdW": 0.86, "RPBE": 0.97, "range": "0.11 eV, 12% of their mean size (0.01 eV without RPBE)", "signs": "agree"}, "rates": {"about": "By transition-state theory, at kT/h over the highest in free energy of the top and the two sides, with no tunnelling, diffusion or count of equivalent paths. Where two fragments meet, a constant is per site, and is to be multiplied by both coverages. The adsorbate's atoms vibrate harmonically on a rigid slab, with imaginary modes and those under 50 cm⁻¹ raised to that, which understates the entropy of what is loosely bound.", "°C": [200, 300, 400], "forward": {"rev-vdW-DF2_zero_point_change_to_the_top_eV": -0.04, "rev-vdW-DF2_prefactor_over_the_top_at_300_°C_per_s": "3.3e+12", "log10_rate_constant_per_s": {"rev-vdW-DF2": [-11.1, -7.0, -4.1], "r²SCAN+rVV10": [-13.2, -8.7, -5.5], "optB88-vdW": [-10.4, -6.3, -3.5], "RPBE": [-13.4, -8.8, -5.6], "range": [3.0, 2.5, 2.1], "range_without_RPBE": [2.8, 2.4, 2.0]}}, "backward": {"rev-vdW-DF2_zero_point_change_to_the_top_eV": -0.1, "rev-vdW-DF2_prefactor_over_the_top_at_300_°C_per_s": "1.5e+13", "log10_rate_constant_per_s": {"rev-vdW-DF2": [-0.7, 1.8, 3.5], "r²SCAN+rVV10": [-2.6, 0.2, 2.2], "optB88-vdW": [0.1, 2.4, 4.1], "RPBE": [-1.8, 0.9, 2.8], "range": [2.7, 2.2, 1.9], "range_without_RPBE": [2.7, 2.2, 1.9]}}}, "in_rev-vdW-DF2": {"apart": {"Ir(Cp)*": "Ir to 5 Ir; C to 1 Ir (×3)", "O*": "O to 2 Ir", "Ir*": "Ir to 5 Ir", "cyclo[CH(O)CHCHCHCH]*": "O to 1 Ir; C to 1 Ir (×4)"}, "along_the_path": {"before": {"eV_against_the_top_on_the_structures_mesh": -0.51, "parting_Ir1–C2_Å": 2.2, "forming_C4–O12_Å": 3.0, "bonded": "Ir to 5 Ir; C to 1 Ir (×3); O to 2 Ir"}, "top": {"eV_against_the_top_on_the_structures_mesh": 0.0, "parting_Ir1–C2_Å": 2.15, "forming_C4–O12_Å": 2.11, "bonded": "Ir to 5 Ir; C to 1 Ir (×3); O to 1 Ir"}, "after": {"eV_against_the_top_on_the_structures_mesh": -0.71, "parting_Ir1–C2_Å": 2.1, "forming_C4–O12_Å": 1.45, "bonded": "Ir to 5 Ir; C to 1 Ir (×3); O to 1 Ir"}}, "at_the_top": {"bonds_to_the_slab_Å": {"Ir1–Ir(s)": [2.51, 2.63, 2.73, 2.77, 2.94], "C6–Ir(s)": [2.27], "C8–Ir(s)": [2.14], "C10–Ir(s)": [2.12], "O12–Ir(s)": [2.01]}, "own_bonds_Å": {"Ir1–C2": 2.15, "C2–C4": 1.47, "C4–C6": 1.44, "C6–C8": 1.46, "C2–C10": 1.5, "C8–C10": 1.49, "Ir1–O12": 2.08}, "bader_charge_e": -0.44, "bader_charges_e": {"Ir1": 0.31, "C2": -0.11, "C4": 0.08, "C6": -0.1, "C8": -0.1, "C10": -0.09, "O12": -0.75}, "work_function_eV": {"clean": 5.53, "with_it": 4.59}, "d_band_centre_of_the_bonded_atoms_when_clean_eV": -2.1, "largest_move_of_a_slab_atom_Å": 0.17, "wavenumbers_cm-1": "289i 78 105 138 156 167 197 239 343 386 401 430 575 596 721 744 782 798 814 895 900 903 928 961 1017 1046 1201 1225 1245 1302 1334 2939 3038 3055 3094 3129", "structure_Å": "Ir1 0.00 0.00 0.81; C2 -1.41 0.03 2.43; H3 -0.74 -0.22 3.27; C4 -1.99 1.38 2.41; H5 -1.58 2.22 2.96; C6 -3.40 1.31 2.11; H7 -4.06 2.13 2.38; C8 -3.79 -0.10 2.09; H9 -4.72 -0.47 2.52; C10 -2.54 -0.92 2.14; H11 -2.56 -1.88 2.66; O12 -0.47 2.01 1.10; Ir(s) -0.73 0.61 -1.52; Ir(s) 1.42 -1.11 -1.29; Ir(s) 1.78 1.44 -0.69; Ir(s) -0.04 -2.84 0.04; Ir(s) -2.19 -1.26 0.07; Ir(s) -4.21 0.60 0.12; Ir(s) -0.39 3.14 -0.56"}}, "run_times": ["a search for a fragment's poses with the learned potential PET-MAD (83 atoms): 585 s on 16 vCPUs (AMD EPYC).", "a search for a step's saddles with the learned potential PET-MAD (84 atoms): 2,369 s on 16 vCPUs (Intel Xeon).", "rev-vdW-DF2 search for a saddle and its ends in our DFT code, with the learned potential PET-MAD choosing the steps (84 atoms): 5,396 s on 16 vCPUs (Intel Xeon).", "rev-vdW-DF2 relaxation of a slab in our DFT code (72 atoms): 37 s on 16 vCPUs (AMD EPYC).", "rev-vdW-DF2 single point on a slab in our DFT code, with a search for lower electronic states, 3 runs (72 to 84 atoms): 23 to 532 s each on 16 vCPUs (AMD EPYC, Intel Xeon).", "r²SCAN+rVV10 single point on a slab in our DFT code, with a search for lower electronic states, 2 runs (72 to 84 atoms): 120 to 173 s each on 16 vCPUs (AMD EPYC).", "optB88-vdW single point on a slab in our DFT code, with a search for lower electronic states, 2 runs (72 to 84 atoms): 48 to 56 s each on 16 vCPUs (AMD EPYC).", "RPBE single point on a slab in our DFT code, with a search for lower electronic states, 2 runs (72 to 84 atoms): 37 to 121 s each on 16 vCPUs (AMD EPYC, Intel Xeon).", "searches for saddles and their ends with a learned potential, and not DFT (84 atoms): 37 s on one shared H100.", "rev-vdW-DF2 force constants of an adsorbate by finite differences in our DFT code, 2 runs (84 atoms): 2,190 to 2,532 s each on 16 vCPUs (Intel Xeon)."]}